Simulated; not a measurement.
{"formula": "YGaS3", "space_group": "Ama2", "property": "point defect", "of": {"defect": "Si on Ga's site"}, "method": {"name": "HSE06 supercell at one k-point, with the atoms held where r²SCAN+rVV10 left them after a search in PBEsol, and corrected for its size", "program": "VASP 6.6.1, with our DFT code for the band gap and the permittivities, and pydefect 0.10.1 for the correction"}, "notes": ["Charges from +1 to −1 were calculated, in a supercell of 50 atoms whose images lie 10.0 Å apart. There, at one mean-value k-point, away from Γ, VASP relaxed eleven defect structures with PBEsol, and then, with r²SCAN+rVV10, the best at each charge that the defect held. A relaxation stops, often at its first step in the second functional, once it is predicted to gain under 4 meV more in the first or 8 meV in the second, and that gain is counted. One that runs out of steps may have up to 50 meV left. The size correction (after Kumagai and Oba) uses a static permittivity of 5.8 to 11.4 by axis.", "Only the nearest neighbours are listed, so longer bonds may be left out.", "The remaining notes are on the crystal's structure and ground state.", "The gap in r²SCAN+rVV10 is typically 20 to 30% too narrow, by our tests."], "caution": "Some of these results are doubtful; see the notes after them.", "values": {"host_band_gap_eV": 2.85, "stable_charges": [1, 0], "further_charges_may_be_stable": true, "transition_levels": [{"charges": "+1/0", "above_valence_band_eV": null, "below_conduction_band_eV": null}]}, "structure": {"cell": {"a": 3.861, "b": 20.722, "c": 6.328}, "sites": [["Y", "4b", 0.25, 0.1698, 0], ["Ga", "4b", 0.25, 0.3834, 0.0646], ["S", "4b", 0.25, 0.0713, 0.7063], ["S", "4b", 0.25, 0.2822, 0.2301], ["S", "4b", 0.25, 0.39, 0.7133]], "relaxed_in": "r²SCAN+rVV10", "starting_structure": "a calculated one from the Alexandria database"}, "ground_state": {"method": "r²SCAN+rVV10", "program": "our DFT code", "energy_above_hull_meV_per_atom": 63, "magnetic_order": "none"}, "notes_on_the_results": {"notes": ["VASP then ran HSE06 on four of the defect's structures and on the perfect cell, with the atoms held. Those are the states that were stable in r²SCAN or might become so, and the hybrid hasn't tested any other charge. The valence-band top is the perfect cell's highest level, moved by r²SCAN's step from its k-point to the true top, and the gap of 2.8 eV is HSE06's by our DFT code.", "As the Fermi level rises through the gap, the defect's charge goes from +1 to 0. (+1/0) isn't settled: at a charge of 0, the study in r²SCAN, with self-interaction taken out, traps its electron, and the hybrid binds it less than that study does, and by under 0.6 eV if at all, on a structure from that study. Whatever that state's energy, the charges +1 and −1 cross 2.79 eV above the valence-band top and 0.05 eV below the conduction-band bottom, so the donor level is at least that deep. It isn't known whether the defect can turn negative.", "Counting from the valence-band top, the study from r²SCAN+rVV10's energies, in the same gap, has (+1/0) at 2.39 eV. That study's energy at a charge of 0 isn't plain r²SCAN's, whose self-interaction tends to spread a carrier. The trapped electron's energy is taken from its orbital, as calculated in the same structure without that carrier. Not all of that study's levels are settled.", "At a charge of +1, it has 4 S at 2.09 to 2.17 Å, where Ga had 4 S at 2.23 to 2.34 Å.", "With self-interaction taken out, the study in r²SCAN traps an electron 0.45 eV from the conduction-band bottom, at a charge of 0. Methods can differ by half an eV or more on such a carrier, even on one structure.", "At a charge of −1 the extra electrons spread widely from each of the search's usual starting structures that settled in PBEsol, whose conduction band lies too low. So four distorted starting structures were relaxed again at a k-point where that band lies 0.45 eV higher. The lowest structure that kept those electrons localised was relaxed in r²SCAN+rVV10 at the usual k-point, and kept them there too.", "These further numbers aren't settled. A state at a charge of 0 isn't counted, since a carrier is bound less than in r²SCAN with its self-interaction taken out. If it is counted, then by HSE06's own states, at +1, 0 and −1, (+1/0) lies 0.25 eV below the conduction-band bottom. The energy of so spread an electron depends on the cell. At its one k-point, the perfect crystal's lowest empty level lies 0.27 eV above the conduction-band bottom, and the electron gains up to 0.10 eV by exchange with itself.", "No starting structure put a second electron into the first one's distortion, so a state with two may lie lower than any here, which would deepen its level or add one.", "HSE06 often makes so wide a gap too narrow, by a few tenths of an eV or, in the widest, by over 2 eV, so levels may lie further from one edge or both than is given, and one just inside the true gap may be missed."], "on_the_method": {"known_error": "Twenty donors' levels were 0.13 eV from measured ones on average, but the eight deeper than 0.1 eV were 0.3 off and the worst 1.2."}}, "run_times": {"this_property": ["Our DFT code, r²SCAN single point, 2 runs (10 atoms): 8 s (36 k-points) and 15 s (144 k-points) on 4 vCPUs (AMD EPYC).", "Our DFT code, r²SCAN single point with band energies, 2 runs (10 atoms, 36 k-points): 12 s (bands at 9 k-points) and 25 s (bands at 61 k-points) on 4 vCPUs (AMD EPYC).", "Our DFT code, HSE06 single point with band energies (10 atoms, 36 k-points, bands at 1 k-point): 29 s on 16 vCPUs (AMD EPYC).", "Our DFT code, r²SCAN single point with band energies (10 atoms, 72 k-points, bands at 4 k-points): 17 s on 4 vCPUs (Intel Xeon).", "Our DFT code, r²SCAN DFPT Γ-point phonons, permittivity and Born charges with their ground state (10 atoms, 60 k-points, further k-points of its own for the field's response): 22 s on 16 vCPUs (AMD EPYC).", "pydefect, finite-size charge corrections, 19 runs: 1 to 3 s each on 4 vCPUs, summing to 41 s.", "Its runs, timed or not, include those on the perfect crystal, and the semilocal search for the defect's structures."]}}